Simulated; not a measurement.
{"formula": "Na3Cr2PuS6", "space_group": "C2/m", "property": "orbital make-up of the electronic states", "method": {"name": "r²SCAN, with Löwdin's projections of the states", "program": "our DFT code", "known_error": "In our tests on 61 crystals, our DFT code and VASP agreed within 0.05 eV on a centre and 1 point on a share nine times in ten, but another choice of orbitals often changes a share by 10 to 60% of itself, and typically moves a centre by 0.1 eV, or by 0.3 for an early metal's d and 0.7 for a metal's p."}, "notes": ["Our DFT code projects the states on free atoms' orbitals, made orthogonal by Löwdin's method, and our own script averages over energy, so counts and shares are approximate.", "A shell's centre is the mean energy of the middle 80% of its filled states, over all its element's atoms, and its marks are the means around their 10% and 90% points. Its count includes its share of the bonds, so a formally empty shell has one too.", "In reality the 5f states of Pu are much changed by spin–orbit coupling and by correlation, which are left out, so their figures are only a rough guide.", "The shares of the highest filled and the lowest empty state are means over any states that are degenerate with them. Those within 0.3 eV can differ, since a flatter band nearby can outweigh that state.", "The rest of the states lies in shells that aren't named, such as most elements' outer s, or in no orbital, as between the atoms. Most metals' empty p shells aren't projected on, so their neighbours' counts and shares take in part of that weight.", "The d shell of Pu is wide enough to take in part of the neighbours' states, so its weight in the filled states can be too high.", "The remaining notes are on the crystal's structure and ground state.", "A partly filled 5f shell has several states in r²SCAN, and a calculation can end in one that is up to 0.1 eV per atom above the lowest, with another gap and another ranking of the magnetic orders.", "r²SCAN puts the filled 5f levels of plutonium too high and the empty ones too low, so the real gap may be much wider than r²SCAN's.", "The ground state's two gaps alone don't show whether spin–orbit coupling has inverted the bands.", "With spin–orbit coupling a gap in r²SCAN is usually too narrow, unless the bands are inverted, so it needn't be nearer the real one than the gap without.", "r²SCAN can choose the wrong magnetic order, or give one to a crystal that really has none."], "caution": "The crystal's structure or ground state is in some doubt; see the notes after the results.", "structure": {"cell": {"a": 6.419, "b": 11.173, "c": 6.971, "beta": 108.49}, "sites": [["Na", "2a", 0, 0, 0], ["Na", "4g", 0, 0.339, 0], ["Cr", "4h", 0, 0.1672, 0.5], ["Pu", "2d", 0, 0.5, 0.5], ["S", "4i", 0.2066, 0, 0.7149], ["S", "8j", 0.2465, 0.1827, 0.2897]], "relaxed_in": "r²SCAN", "starting_structure": "a calculated one from the Alexandria database"}, "values": {"filled_shells": {"Cr 3d": {"electrons_per_atom": 4.6, "centre_eV": -3.03, "lower_mark_eV": -5.5, "upper_mark_eV": -1.8}, "Pu 6d": {"electrons_per_atom": 2.2, "centre_eV": null, "lower_mark_eV": null, "upper_mark_eV": -2.6}, "Pu 5f": {"electrons_per_atom": 5.3, "centre_eV": -0.8, "lower_mark_eV": -2.5, "upper_mark_eV": -0.2}, "S 3p": {"electrons_per_atom": 4.8, "centre_eV": -3.49, "lower_mark_eV": -5.1, "upper_mark_eV": -2.0}}, "shares_within_0.3_eV_of_the_valence_band_top_percent": {"Pu 5f": 88, "S 3p": 8, "Cr 3d": 3, "the rest": 1}, "shares_within_0.3_eV_of_the_conduction_band_bottom_percent": {"Cr 3d": 39, "Pu 5f": 29, "S 3p": 21, "Pu 6d": 3, "the rest": 9}, "shares_of_the_highest_filled_state_percent": {"Pu 5f": 78, "S 3p": 20, "Cr 3d": 1, "the rest": 1}, "shares_of_the_lowest_empty_state_percent": {"Cr 3d": 41, "Pu 5f": 36, "S 3p": 10, "the rest": 13}, "other_spins_edge_below_the_valence_band_top_eV": 1.56, "other_spins_edge_above_the_conduction_band_bottom_eV": 0.67, "top_and_bottom_have_opposite_spins": false}, "ground_state": {"method": "r²SCAN", "program": "our DFT code", "energy_above_hull_meV_per_atom": 44, "magnetic_order": "ferromagnetic", "kind_of_order_is_decided_in_this_method": false}, "notes_on_the_results": {"notes": ["Part of Pu 6d lies far down, among the s bands, which pull its lower mark down to −13.4 eV, and can pull its centre too, which comes out at −6.16 eV, so neither is given as a value.", "Energies are from the valence-band top, and states are counted down to −12 eV, or −17 for Cr 3d, Pu 6d and S 3p. A shell may have gaps between its marks, so its centre is a mean and needn't be a level. Weight in a distant band can pull a mark far out, and the centre too.", "The remaining notes are on the crystal's structure and ground state.", "The ground state's moments on plutonium are the spins alone, without the orbital moments that spin–orbit coupling brings. The real moments on plutonium, and their order, may be quite different, or they may vanish.", "The magnetic order is undecided, since the lowest states are too close to rank with confidence.", "The gap depends on the order: in r²SCAN and on the same k-points, another state, with opposed spins and no net moment, has a gap that is 0.16 eV wider."]}, "run_times": {"this_property": ["Our DFT code, r²SCAN single point with density of states (12 atoms, 180 k-points, 1,089-point k-mesh for the density of states, spin-polarised): 2.5 min on 16 vCPUs (Intel Xeon)."]}}